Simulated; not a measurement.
{"formula": "Cr4Mn3", "space_group": "I4/mmm", "property": "plasma frequency and Fermi velocity", "method": {"name": "r²SCAN", "program": "The DFT code and BoltzTraP2 26.3.1", "known_error": "In our tests on 28 metals, its plasma frequencies missed the measured ones by 13% in the median and were mostly too high, most of all in the magnets Fe and FeSn, at 1.7 and 2.6 times the measured."}, "notes": ["BoltzTraP2 interpolated the bands from 120 irreducible k-points. The sums over the Fermi surface are at 300 K, without spin–orbit coupling. The plasma frequency is Drude's, unscreened. All electrons are taken to have one mean free path λ, which isn't calculated. Correlations that make electrons heavier are left out.", "These are the figures of the magnetic order that is given, and can change much with that order.", "The remaining notes are on the crystal's structure and ground state.", "r²SCAN puts the magnetic metals Cr, Fe and Co too low in energy beside many of their compounds, so one that has been made can seem unstable, most of all where that element is among its competing phases.", "r²SCAN can give a metal moments that are too large, or that the real one lacks, and can choose the wrong order.", "r²SCAN's large moments on Cr or Mn made several metals' volumes over 5% too large in our tests."], "values": {"plasma_frequency_eV": 3.4, "rms_fermi_velocity_1e5_m_per_s": 3.85, "resistivity_times_mean_free_path_1e-16_ohm_m2": 17.6, "lowest_plasma_frequency_eV": 3.22, "highest_plasma_frequency_eV": 3.48, "resistivity_times_mean_free_path_along_best_axis_1e-16_ohm_m2": 17.2, "resistivity_times_mean_free_path_along_worst_axis_1e-16_ohm_m2": 18.5}, "structure": {"cell": {"a": 2.978, "c": 22.146}, "sites": [["Cr", "4e", 0, 0, 0.1391], ["Cr", "4e", 0, 0, 0.43], ["Mn", "2a", 0, 0, 0], ["Mn", "4e", 0, 0, 0.2888]], "relaxed_in": "r²SCAN", "starting_structure": "a calculated one from the Alexandria database"}, "ground_state": {"method": "r²SCAN", "program": "dft", "energy_above_hull_meV_per_atom": 25, "magnetic_order": "antiferromagnetic"}, "notes_on_the_results": {"notes": ["The plasma frequency is 3.48 eV in the ab plane and 3.22 along c, with a root mean square of 3.40. On their own k-mesh, these sums have 0.42 states per eV and atom at the Fermi level.", "The resistivity times λ is 17.2 × 10⁻¹⁶ Ω m² in the ab plane and 18.5 along c, with a harmonic mean of 17.6."]}, "run_times": {"this_property": ["r²SCAN single point with band energies, 3 runs (14 atoms, 576 k-points, spin-polarised): from 24 s (bands at 63 k-points) to 61 s (bands at 320 k-points) on 16 vCPUs (AMD EPYC), summing to 1.9 min.", "BoltzTraP2, band interpolation and Boltzmann transport, 2 runs (14 atoms, 24 bands): 11 s (63 irreducible k-points) and 12 s (120 irreducible k-points) on 4 vCPUs (AMD EPYC).", "Together these used 32 vCPU-minutes."]}}